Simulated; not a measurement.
{"formula": "Be2Ge2As3P", "space_group": "C2", "property": "point defect", "of": {"defect": "O on As's site", "site": ["As", "4c", 0.2501, 0.2428, 0.2199]}, "method": {"name": "r²SCAN supercell at one k-point, searched from several starting structures in PBEsol, corrected for its size, and set against HSE06's band edges", "program": "VASP 6.6.1, with our DFT code for the band edges and the permittivity, and pydefect 0.10.1 for the correction", "known_error": "Twenty donors' levels were 0.15 eV from measured ones on average, but the seven deeper than 0.1 eV were 0.4 off and the worst 1.4; formation energies were 0.5 eV off for Schottky and Frenkel pairs, nearly all in halides, and a like calculation of neutral oxygen vacancies was 0.8 eV off."}, "notes": ["O₂ is taken as no richer than at 1000 K and 1 bar, and all else is at 0 K."], "caution": "Some of these results are doubtful; see the notes after them.", "structure": {"cell": {"a": 11.984, "b": 5.35, "c": 5.342, "beta": 116.46}, "sites": [["Be", "4c", 0.1216, 0, 0.8631], ["Ge", "4c", 0.1235, 0.4864, 0.379], ["As", "2a", 0, 0.7696, 0], ["As", "4c", 0.2501, 0.2428, 0.2199], ["P", "2b", 0, 0.2189, 0.5]], "relaxed_in": "r²SCAN", "starting_structure": "a calculated one from the Open Quantum Materials Database"}, "values": {"host_band_gap_eV": 1.33, "stable_charges": [0, -1, -2], "transition_levels": [{"charges": "0/-1", "above_valence_band_eV": 0.6, "below_conduction_band_eV": 0.73}, {"charges": "-1/-2", "above_valence_band_eV": 1.14, "below_conduction_band_eV": 0.19}], "formation_energy_with_fermi_level_at_valence_band_top_eV": {"+1": 3.82, "0": 3.8, "-1": 4.39, "-2": 5.53, "-3": 7.0}, "formation_energy_with_fermi_level_in_mid_gap_eV": 3.73, "growth_for_these_energies": {"favours_the_defect": "most", "chemical_potentials_from_elements_at_0_K_eV": {"O": -5.22, "As": -0.12}, "in_equilibrium_with": ["solid BeGeP₂ from the Materials Project", "solid GeAs from the Materials Project", "solid BeO from the Materials Project"]}, "unpaired_electrons": {"0": 1, "-1": 0, "-2": 1}, "capture_of_a_carrier": {"charge_before": 0, "captures": "electron", "zero_phonon_line_eV": 0.73, "relaxation_energy_eV": 0.42, "mean_phonon_energy_meV": 28, "huang_rhys_factor": 15.2, "classical_barrier_to_nonradiative_capture_eV": 0.06, "emission_peak_if_radiative_eV": null, "emission_width_at_300_K_eV": null}}, "ground_state": {"method": "r²SCAN", "program": "our DFT code", "energy_above_hull_meV_per_atom": 3, "magnetic_order": "none"}, "notes_on_the_results": {"notes": ["Charges from +1 to −3 were calculated, in a supercell of 48 atoms whose images lie 10.0 Å apart. There, at one mean-value k-point, away from Γ, VASP relaxed 18 defect structures with PBEsol, and then, with r²SCAN, the best at each charge that the defect held. A relaxation stops, often at its first step in the second functional, once it is predicted to gain under 4 meV more in the first or 8 meV in the second, and that gain is counted. One that runs out of steps may have up to 50 meV left. The size correction (after Kumagai and Oba) uses a static permittivity of 11.7 to 12.0 by axis. Of two sites it is on the one that is lowest at a charge of +1, by 0.16 eV in PBEsol. Its other charges were started only there, and on another site its levels may differ.", "Aligned by the mean electrostatic potential, HSE06's valence-band top lies 0.21 eV below r²SCAN's, and its conduction-band bottom 0.18 eV above r²SCAN's, whose gap is 0.94 eV with the supercell's settings. Unless it is said below, a deep level stays put while those edges move, so its depth changes by that edge's shift.", "No positive state was found to be stable in the gap (though the crossing (+1/0) lies only 0.02 eV inside the valence band).", "At a charge of 0, with one unpaired electron and 48% of the atoms' spin on one Ge, it has 2 Be at 1.65 Å and 1 Ge at 1.98 Å, where As had 2 Be at 2.25 Å and 2 Ge at 2.42 Å (of which 1 Ge is now 2.97 Å away), and lies 0.5 Å off the site. At a charge of −1, it has 2 Be at 1.63 Å and 1 Ge at 1.97 Å, where As had 2 Be at 2.25 Å and 2 Ge at 2.42 Å (of which 1 Ge is now 2.93 Å away), and lies 0.7 Å off the site. At a charge of −2, with one unpaired electron and 51% of the atoms' spin on two Ge and one P, it has 2 Be at 1.50 Å, where As had 2 Be at 2.25 Å and 2 Ge at 2.42 Å (of which 2 Ge are now 2.79 Å away), and lies 0.9 Å off the site.", "At a charge of +1 it or the atoms near it can rearrange, but the best such structure that was found misses being stable by 0.02 eV where it comes nearest: it has 2 Be at 1.69 to 1.72 Å and 2 Ge at 2.30 to 2.38 Å, where As had 2 Be at 2.25 Å and 2 Ge at 2.42 Å.", "These energies put the crystal 3 meV per atom above its competing phases of other formulas, which is within the functional's error, so it is taken as level with them, which narrows the chemical potentials' range or fixes them.", "At a charge of 0 the defect can capture an electron from the conduction-band bottom, which frees 0.73 eV. The atoms then move, by 3.3 amu^½ Å in mass-weighted distance, and give 0.42 eV to phonons, so the emission peaks at 0.31 eV. By the forces that set off that motion, the phonons' mean energy is 28 meV, and so the Huang–Rhys factor is 15. That makes the band 0.25 eV wide at half its height in the cold, and 0.36 eV at 300 K. The two states' parabolas cross 0.06 eV up, which is the classical barrier to capture without light. Any error in HSE06's gap passes into these energies. Stiff modes rule the phonons' mean energy, so the Huang–Rhys factor is a lower bound. By these energies so much of what the capture frees goes to phonons that it would hardly give light, so its peak and width are only for information. In our tests in GaN, this method's emission peaks were 0.15 to 0.9 eV too low.", "That near the conduction-band bottom, and at so high a charge, (−1/−2) may not lie in the gap at all, given the error of the correction for the cell's size.", "The size correction reaches 1.8 eV, so the energy at a charge of −3 is less sure. Only the nearest neighbours are listed, so longer bonds may be left out.", "The remaining notes are on the crystal's structure and ground state.", "At its size, the gap in r²SCAN is typically 20 to 40% too narrow, by our tests, and can be under half the real one."]}, "run_times": {"this_property": ["Our DFT code, r²SCAN single point (8 atoms, 60 k-points): 11 s on 4 vCPUs (AMD EPYC).", "Our DFT code, HSE06 single point with band energies (8 atoms, 5×5×5 k-mesh, bands at 3 k-points): 99 s on 16 vCPUs (AMD EPYC).", "Our DFT code, r²SCAN single point with band energies (8 atoms, 135 k-points, bands at 4 k-points): 16 s on 4 vCPUs (AMD EPYC).", "Our DFT code, r²SCAN DFPT Γ-point phonons, permittivity and Born charges with their ground state (8 atoms, 128 k-points, 432-point k-mesh for the density and further k-points of its own for the field's response): 1.8 min on 16 vCPUs (AMD EPYC).", "pydefect, finite-size charge corrections, 21 runs: 2 to 3 s each on 4 vCPUs (AMD EPYC), summing to 53 s.", "Its runs, timed or not, include those on the perfect crystal, and any on an element, but not those behind its hull of competing phases."]}}